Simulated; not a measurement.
{"formula": "Ca2PbI6", "space_group": "R-3m", "property": "refractive index and optical absorption", "method": {"name": "r²SCAN+rVV10 by independent particles, moved to HSE06's gap, without excitons, local fields, phonons or spin–orbit coupling", "program": "dft", "known_error": "In our tests on 54 crystals with direct gaps over 1.2 eV, it missed the refractive index measured below the gap by 3% on average, while Abbe numbers were about a quarter too high, and absorption near the edge was often only half the measured."}, "notes": ["Local fields would lower the index and the absorption most for light polarised perpendicular to its layers. In our tests on four layered semiconductors, that index less the one within the layers was 0.2 to 0.6 too high, so a large birefringence may be half the real one, and a small one many times too small or of the wrong sign. If p, d or f levels of Pb and I form a band edge, spin–orbit coupling mixes them, which can brighten a weak or forbidden transition, though not one that parity forbids, and can shrink the spread between polarisations.", "The onsets share the error of HSE06's gap. In our tests on ten halides of Tl or Pb, HSE06 without spin–orbit coupling missed the measured gap by 0.3 eV on average, either way.", "In our tests on five halides of Tl or Pb, HSE06's gap with the coupling was 0.4 to 1.0 eV narrower than the measured one.", "Coordinates of k are in the reciprocal axes of the conventional cell.", "The remaining notes are on the crystal's structure and ground state.", "Without spin–orbit coupling, the gap in r²SCAN+rVV10 of a halide of Tl or Pb is typically about 10% too narrow.", "With spin–orbit coupling a gap in r²SCAN+rVV10 is usually too narrow, so it needn't be nearer the real one than the gap without."], "caution": "Some of these results are doubtful; see the notes after them.", "structure": {"cell": {"a": 4.496, "c": 63.198}, "sites": [["Ca", "6c", 0, 0, 0.4451], ["Pb", "3a", 0, 0, 0], ["I", "6c", 0, 0, 0.0839], ["I", "6c", 0, 0, 0.1937], ["I", "6c", 0, 0, 0.303]], "relaxed_in": "r²SCAN+rVV10", "starting_structure": "a calculated one, made by putting other elements into a structure from the Materials Project or the Crystallography Open Database and relaxing it with the learned potential PET-OMat"}, "values": {"refractive_index_at_long_wavelengths": 2.13, "electronic_permittivity": 4.56, "refractive_index_at_589_nm": 2.24, "refractive_index_at_589_nm_by_polarisation": {"across c": 2.25, "along c": 2.22}, "birefringence_at_long_wavelengths": 0.022, "birefringence_at_589_nm": 0.031, "abbe_number": 14, "onset_of_direct_absorption_at_1_per_μm_eV": 3.61, "onset_above_band_gap_eV": 0.3, "onset_of_direct_absorption_at_10_per_μm_eV": 4.05, "direct_absorption_at_589_nm_per_μm": 0, "efficiency_of_an_ideal_solar_cell_0.5_μm_thick_by_direct_absorption_percent": 1.2}, "ground_state": {"method": "r²SCAN+rVV10", "program": "dft", "energy_above_hull_meV_per_atom": 1, "magnetic_order": "none"}, "notes_on_the_results": {"notes": ["Every transition is moved up by 0.37 eV, which makes the least direct gap 3.33 eV, as in HSE06. The band gap in HSE06 is 3.30 eV, and without phonons nothing is absorbed between the two.", "The transition across r²SCAN+rVV10's least direct gap, at the zone-boundary point k = (0, 0, 1.5), is weak: its Kane energy 2|p|²/m is 0.64 eV, as a mean over polarisations (0.00 across c and 1.9 along c). The first transition at that point whose mean Kane energy is 1 eV or more lies 0.54 eV higher.", "Some polarisation reaches 1 per μm at 3.39 eV, and at 3.71 eV all of them do, a spread of 0.33 eV. By axis, it is first reached at 3.71 eV across c and 3.39 eV along c.", "Up to 10 eV, the mean ε₂, smoothed by 0.1 eV, has peaks of 9.8 at 5.4 eV and 5.2 at 7.5 eV.", "Spin–orbit coupling, which is left out, narrows the least direct gap by 0.95 eV, and may move the onsets by as much. The Abbe number would be lower, with the edge so near to blue light. A solar cell's efficiency could be far from this one."]}, "run_times": {"this_property": ["HSE06 single point with band energies (9 atoms, 25 k-points, bands at 4 k-points): 20 s on 16 vCPUs (AMD EPYC).", "r²SCAN+rVV10 single point with independent-particle optics (9 atoms, 49 k-points, 140 bands, k·p interpolation between the k-points): 2.8 min on 4 vCPUs (Intel Xeon).", "r²SCAN+rVV10 single point with independent-particle optics (9 atoms, 49 k-points, 1 k-point for the optics, 35 empty bands): 57 s on 4 vCPUs (Intel Xeon).", "Together these used 20 vCPU-minutes."]}}